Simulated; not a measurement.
{"formula": "Li6Ti2O7", "space_group": "P-1", "property": "band gap", "method": {"name": "HSE06, without phonons or spin–orbit coupling, but for the values that name the coupling", "program": "dft"}, "notes": ["HSE06's band edges were sought on its k-mesh, at points where the ground state's bands lie at or near their edges, and where its own levels pointed to a narrower gap. So a place that symmetry doesn't fix is usually taken from those bands, and is only rough.", "Coordinates of k are in the reciprocal axes of the conventional cell."], "values": {"band_gap_eV": 4.89, "gap_type": "indirect", "valence_top_at": "near k = (0.33, 0.05, 0)", "conduction_bottom_at": "zone-boundary point k = (0.5, 0.5, 0)", "least_direct_gap_eV": 5.06, "least_direct_gap_at": "zone-boundary point k = (0.5, 0.5, 0)", "band_gap_with_spin_orbit_eV": 4.89}, "structure": {"cell": {"a": 5.027, "b": 5.048, "c": 5.776, "alpha": 88.71, "beta": 73.49, "gamma": 78.3}, "sites": [["Li", "2i", 0.2528, 0.5761, 0.4298], ["Li", "2i", 0.2789, 0.1295, 0.1609], ["Li", "2i", 0.3097, 0.1479, 0.6842], ["Ti", "2i", 0.2497, 0.646, 0.9165], ["O", "1a", 0, 0, 0], ["O", "2i", 0.0094, 0.5061, 0.7648], ["O", "2i", 0.4731, 0.7621, 0.6416], ["O", "2i", 0.4807, 0.7225, 0.1235]], "relaxed_in": "r²SCAN", "starting_structure": "a calculated one from the Open Quantum Materials Database"}, "ground_state": {"method": "r²SCAN", "program": "dft", "energy_above_hull_meV_per_atom": 0, "band_gap_eV": 3.66, "magnetic_order": "none"}, "notes_on_the_results": {"notes": ["Spin–orbit coupling doesn't change the gap in r²SCAN on this structure, and so is taken not to change HSE06's."], "on_the_method": {"known_error": "In our tests on 35 oxides of early transition metals to which it gave over 4 eV, HSE06's gap was always wider than the measured one, mostly an edge of absorption, by 1.0 eV on average."}}, "run_times": {"this_property": ["HSE06 single point with band energies (15 atoms, 48 k-points, bands at 8 k-points): 22 s on 16 vCPUs (Intel Xeon).", "r²SCAN+SOC single point with band energies (15 atoms, 72 k-points, with a search for the band edges over many further k-points): 16 s on 16 vCPUs (Intel Xeon).", "Together these used 10 vCPU-minutes.", "Of these, the runs added for a study of the band edges with spin–orbit coupling (methods run: r²SCAN+SOC) used 4.3 vCPU-minutes.", "A calculation may also rest on runs that weren't added for it."]}}